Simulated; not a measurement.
{"formula": "Ti2Mn2IrPtAl2", "space_group": "P-4m2", "property": "Mössbauer parameters", "of": {"nucleus": "193Ir"}, "method": {"name": "r²SCAN", "program": "our DFT code", "known_error": "These runs use our DFT code's usual PAW data, as the ground state did."}, "notes": ["The hyperfine field rests on the calculated magnetic order, leaves out its orbital and dipolar parts, which can be as large, and isn't given as a value. It has hardly been tested at this nucleus, and may be several times off.", "Spin–orbit coupling is left out, which can move the gradients at and beside Ir and Pt. In our tests it moved some heavy elements' by next to nothing, and Bi's in Bi₂Se₃ by over half.", "The gradients are those of the magnetic state, whose order, uneven filling of the orbitals or slight distortion can give a site a gradient or an asymmetry that the structure's symmetry forbids.", "The remaining notes are on the crystal's structure and ground state.", "r²SCAN can give a metal moments that are too large, or that the real one lacks, and can choose the wrong order."], "structure": {"cell": {"a": 4.293, "c": 6.101}, "sites": [["Ti", "2g", 0, 0.5, 0.2337], ["Mn", "1a", 0, 0, 0], ["Mn", "1c", 0.5, 0.5, 0.5], ["Ir", "1b", 0.5, 0.5, 0], ["Pt", "1d", 0, 0, 0.5], ["Al", "2g", 0, 0.5, 0.7594]], "relaxed_in": "r²SCAN", "starting_structure": "a calculated one from the Open Quantum Materials Database"}, "values": {"sites": {"Ir": {"isomer_shift_mm_per_s": 1.16, "quadrupole_splitting_mm_per_s": -0.43, "Vzz_1e21_V_per_m2": -2.81, "asymmetry": 0, "Vzz_axis": "along c", "contact_hyperfine_field_T": null}}}, "ground_state": {"method": "r²SCAN", "program": "our DFT code", "energy_above_hull_meV_per_atom": 28, "magnetic_order": "antiferromagnetic"}, "repeats": [{"of": "a Mössbauer calculation", "report": ["Where the record gives no value, any figure that this repeat has for it isn't a value either.", "Mössbauer parameters of ¹⁹³Ir, by VASP in r²SCAN, for the crystal at rest. Every atom is held where it was in our DFT code's calculation of the quadrupole splitting.", "Ir: quadrupole splitting −0.17 mm/s, from Vzz = −1.11 along c and η = 0.", "Vzz is in 10²¹ V/m², and the splitting is for Q = +751 mb.", "Spin–orbit coupling is left out, which can move the gradients at and beside Ir and Pt.", "By ABINIT in r²SCAN, with every atom held where it was in our DFT code's calculation, the isomer shift of ¹⁹³Ir is +1.10 mm/s at Ir. ABINIT freezes the core electrons, so it has a straight-line calibration of its own, which misses 7 measured sites by 0.18 mm/s on average.", "ABINIT's shift is for our DFT code's structure, and comes from a line of its own, fitted to nearly the same measured crystals. The number of sites follows from the structure, which the repeat holds, so it isn't checked.", "In our repeats of about 150 crystals, VASP's gradients of over 10²¹ V/m² at Os to Hg differed in size from those of our DFT code by a median 19%, and were the larger four times in five."]}], "notes_on_the_results": {"notes": ["The parameters are for atoms at rest. Velocities are for the γ ray of 73 keV. The splitting has the sign of eQVzz, for the ground level's tabulated quadrupole moment Q of +751 mb (Stone, IAEA, INDC(NDS)-0833, 2021).", "At Ir the calculation gives a contact hyperfine field of size 11.6 T.", "By Löwdin's projections in our DFT code, Ir's d orbitals hold 8.01 electrons, and dxy + dx²−y² − (dxz + dyz)/2 − dz² is −0.06, with z along the axis of Vzz. These counts move charge from anions to cations, so they compare only between sites with like neighbours, and to about 0.03 electron. A positive imbalance makes Vzz more positive, but uneven p orbitals, which aren't counted, often outweigh it.", "The isomer shift is against Ir metal, from the density at the nucleus by a straight line that is fitted to the measured shifts of 7 sites. So few sites make the known error itself unsure, and five of them are complex ions, which we calculated in salts of our own choice."]}, "run_times": {"this_property": ["Our DFT code, r²SCAN single point with electric field gradients (16 atoms, 864 k-points, spin-polarised): 2.6 min on 16 vCPUs (Intel Xeon).", "Our DFT code, r²SCAN single point with electric field gradients on a coarser k-mesh as a check (16 atoms, 392 k-points, spin-polarised): 2.0 min on 4 vCPUs (Intel Xeon).", "Our DFT code, r²SCAN single point (16 atoms, 392 k-points, spin-polarised): 66 s on 16 vCPUs (AMD EPYC).", "Together these used 68 vCPU-minutes."]}}